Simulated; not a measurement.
{"formula": "Rb2U3WO12", "space_group": "C2/m", "property": "band gap", "method": {"name": "HSE06, without phonons or spin–orbit coupling", "program": "dft", "known_error": "We have no test on such magnets, and in our tests on four magnetic dioxides of actinides HSE06 missed the measured gap by 0.3 eV on average."}, "notes": ["Whether the gap is direct is judged in the zone of the magnetic cell, which is twice as large as the crystal's primitive cell and folds its bands.", "Spin–orbit coupling, which is left out, splits a partly filled f shell, and may change this gap markedly.", "The remaining notes are on the crystal's structure and ground state.", "The ground state's moments on uranium are the spins alone, without the orbital moments that spin–orbit coupling brings. The real moments on uranium, and their order, may be quite different, or they may vanish.", "r²SCAN+U can choose the wrong magnetic order, or give one to a crystal that really has none.", "With a U, an order of the d orbitals can distort a crystal far more than it really does."], "caution": "The crystal's structure or ground state is in some doubt; see the notes after the results.", "structure": {"cell": {"a": 13.2, "b": 7.8, "c": 7.732, "beta": 123.62}, "sites": [["Rb", "4i", 0.3862, 0, 0.1597], ["U", "2a", 0, 0, 0], ["U", "4f", 0.25, 0.25, 0.5], ["W", "2c", 0, 0, 0.5], ["O", "4i", 0.0543, 0, 0.7859], ["O", "4i", 0.3249, 0, 0.5638], ["O", "8j", 0.1165, 0.1757, 0.5608], ["O", "8j", 0.1256, 0.1869, 0.1711]], "relaxed_in": "r²SCAN+U (U = 1 eV on uranium and 3 eV on W)", "starting_structure": "a calculated one from the Alexandria database"}, "values": {"band_gap_eV": 2.91, "gap_type": "direct", "least_direct_gap_eV": 2.91, "band_gap_with_spin_orbit_eV": null, "sizes_of_the_largest_moments_within_atomic_spheres_μB": {"U": 0.88}}, "ground_state": {"method": "r²SCAN+U", "program": "dft", "energy_above_hull_meV_per_atom": 47, "band_gap_eV": 1.53, "band_gap_with_spin_orbit_eV": 1.21, "magnetic_order": "antiferromagnetic"}, "notes_on_the_results": {"notes": ["HSE06 with spin–orbit coupling isn't set up here for magnets. The change that the coupling makes in r²SCAN+U would leave a gap of 2.59 eV, but what it does to this partly filled shell there needn't hold in HSE06.", "The remaining notes are on the crystal's structure and ground state.", "The crystal's relaxation began in space group R-3m with 18 atoms in the primitive cell, and didn't keep that symmetry.", "The ground state's band edges weren't searched for again with spin–orbit coupling, so its gap with that may be too wide."]}, "run_times": {"this_property": ["HSE06 single point with band energies, 2 runs (36 atoms, 15 k-points, bands at 5 k-points, spin-polarised): 10 to 13 min each on 32 vCPUs (Intel Xeon).", "PBEsol+U single point, 2 runs (36 atoms, 4 k-points, spin-polarised): 47 to 64 s each on 4 vCPUs (Intel Xeon).", "PBEsol+U search for the lowest filling of the orbitals (36 atoms, 4 k-points, spin-polarised, light settings): 2.4 min on 4 vCPUs (Intel Xeon).", "Together these used 13 vCPU-hours."]}}